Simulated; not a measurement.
{"material": "amorphous Si₃₀Te₅₀S₂₀", "nominal_atomic_percent": {"S": 20.0, "Si": 30.0, "Te": 50.0}, "how_its_cells_were_made": "A learned potential (a NEP) cooled 6 melts of about 100 atoms (starting temperature 1200 K) at 0.7 K/ps, under 0.3 GPa, and another, PET-MAD, annealed them. VASP, in r²SCAN+rVV10 without spin, then relaxed each glass's atoms and volume at 0 K. The melts were cooled under a load, which was chosen to bring six trial glasses near their measured densities. So fast a quench leaves more disorder than a real glass has, and the composition may really crystallise or unmix.", "cell": "Number 1 of 6. One cell's values scatter about the glass's.", "atoms_in_the_cell": {"S": 20, "Si": 30, "Te": 50}, "structure": {"method": "A learned potential's quench, last relaxed in r²SCAN+rVV10 by our DFT code.", "cubic_cell_side_angstrom": 15.107, "positions_angstrom": {"S": [[7.77, 2.88, 1.03], [6.83, 13.74, 13.25], [7.19, 10.7, 6.21], [3.54, 12.7, 13.04], [1.87, 7.01, 10.56], [0.84, 1.44, 6.57], [8.57, 4.46, 10.84], [7.45, 9.46, 9.44], [6.04, 2.71, 13.06], [0.22, 13.35, 5.58], [10.06, 4.01, 4.21], [10.3, 0.95, 1.59], [4.54, 11.81, 2.7], [15.07, 6.13, 13.66], [6.86, 4.39, 4.38], [12.96, 8.91, 13.67], [1.87, 13.58, 8.36], [7.15, 13.61, 1.77], [10.2, 1.05, 9.3], [1.35, 6.26, 1.84]], "Si": [[6.51, 3.96, 14.74], [11.96, 1.73, 8.22], [2.4, 2.88, 6.92], [13.22, 13.41, 8.63], [8.47, 1.74, 8.29], [3.82, 9.79, 2.56], [3.09, 5.83, 9.25], [8.94, 9.65, 5.53], [5.56, 10.34, 9.83], [2.72, 8.98, 10.57], [2.31, 14.19, 14.04], [14.49, 14.65, 0.99], [8.03, 14.17, 14.98], [8.41, 3.26, 5.33], [0.81, 5.0, 0.18], [9.33, 5.8, 12.36], [1.75, 14.6, 6.45], [5.05, 13.36, 14.38], [14.2, 9.96, 9.95], [5.86, 12.06, 1.03], [7.79, 2.7, 11.82], [8.63, 5.65, 4.07], [0.77, 8.24, 1.15], [0.09, 12.63, 7.6], [11.43, 14.44, 0.71], [8.25, 10.9, 8.06], [12.1, 7.54, 12.21], [8.82, 1.28, 0.07], [7.57, 8.83, 2.3], [14.07, 7.55, 14.91]], "Te": [[11.93, 4.22, 8.4], [2.9, 9.3, 0.26], [4.67, 1.9, 6.47], [4.02, 0.25, 0.38], [8.31, 13.17, 9.09], [1.98, 3.58, 9.32], [3.58, 9.83, 8.35], [5.47, 5.85, 9.99], [12.22, 0.92, 5.86], [13.39, 7.57, 10.03], [0.95, 10.47, 11.58], [13.06, 0.2, 14.14], [9.74, 8.19, 11.63], [0.86, 12.74, 0.4], [6.9, 9.92, 0.12], [1.58, 0.3, 11.98], [4.66, 4.86, 0.97], [14.23, 4.79, 6.86], [8.6, 6.56, 1.77], [0.26, 2.6, 12.68], [11.48, 13.49, 6.75], [0.74, 1.46, 1.89], [14.93, 9.74, 2.93], [13.65, 0.56, 9.71], [10.58, 10.2, 7.4], [7.31, 6.18, 13.78], [8.62, 4.23, 7.71], [9.22, 7.18, 6.0], [14.0, 3.66, 4.13], [8.12, 0.83, 5.94], [4.8, 9.25, 11.98], [9.88, 1.85, 12.95], [6.62, 1.45, 9.95], [9.35, 10.4, 3.19], [5.83, 5.06, 7.35], [2.62, 3.72, 14.15], [5.6, 12.82, 9.46], [12.4, 6.45, 1.39], [14.96, 10.1, 7.54], [5.5, 8.22, 3.63], [10.05, 12.74, 14.61], [1.84, 4.83, 5.33], [12.83, 13.65, 2.63], [3.19, 6.74, 6.84], [12.47, 11.76, 10.43], [14.01, 3.45, 1.1], [13.25, 6.32, 4.1], [3.79, 14.71, 5.07], [2.13, 9.53, 4.4], [11.71, 5.15, 12.95]]}}, "density": {"method": "The volume that VASP's r²SCAN+rVV10 gave after the learned potential's quench.", "known_error": "It was about 4% under the measured density in 32 chalcogenide glasses and films.", "g_per_cm3": 3.79}, "thermal_conductivity": {"method": "Calculated by the harmonic theory of Allen and Feldman, in r²SCAN+rVV10 without spin, by our plane-wave PAW DFT code. That relaxed the cell's atoms again at its volume, to 0.003 eV/Å, and found its force constants by perturbation theory, at 300 eV and Γ. They were interpolated to 4×4×4 wavevectors, with the long-ranged forces of the Born charges. A mode's diffusivity sums its couplings to the others by the heat flux, and we gave that sum's delta function a Gaussian's standard deviation of 0.46 meV, which is four spacings of the lower half of the modes. The modes have Bose–Einstein statistics, and the structure is frozen at every temperature. Anharmonicity, the long free paths of sound waves, any electrons' heat and a film's interfaces are left out.", "known_error": "It usually reads low, and it failed its check on changes. For about 35 chalcogenide glasses and films at room temperature, it gave a median of about 0.75 of the measured value, and 0.6 to 1.15 for eight in ten. Most bulk selenides read about 0.7, as did Ge₂Sb₂Te₅, the best-measured film, while one laboratory's films and two Te-rich glasses mostly read high. It followed the changes among bulk Ge–Ga–Se glasses, but among like tellurides it did worse than assuming none. Other temperatures are unchecked, and many such glasses soften or crystallise below 600 K.", "at_300_k_w_per_m_k": 0.114, "along_x_y_and_z_at_300_k_w_per_m_k": [0.148, 0.112, 0.08], "by_temperature_w_per_m_k": {"100 K": 0.101, "150 K": 0.107, "200 K": 0.11, "250 K": 0.112, "300 K": 0.114, "400 K": 0.115, "500 K": 0.116, "600 K": 0.116}}, "dielectric_response": {"method": "Perturbation theory in r²SCAN+rVV10 by our DFT code, on one shifted k-point, with the ions' part from the harmonic modes at Γ. One soft mode can dominate that part in a cell.", "known_error": "These weren't checked against measurements, and defect levels in a quenched cell's gap can inflate them. In 99 chalcogenide cells the electronic constant was a median 6% above that of a method in VASP, and the static one 9%. In this cell, the program warned that the k-points may be too few for this response.", "electronic_dielectric_constant": 7.05, "static_dielectric_constant": 11.5, "mean_born_charges_e": {"S": -1.59, "Si": 2.08, "Te": -0.61}}, "run_times": ["r²SCAN+rVV10 relaxation, perturbation theory with a field and Allen–Feldman sums in our DFT code (100 atoms): 1,114 s on 16 vCPUs (AMD EPYC)."]}